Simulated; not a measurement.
{"formula": "Fe3ZnC", "space_group": "R-3m", "property": "electric field gradients and quadrupole couplings", "method": {"name": "r²SCAN", "program": "dft", "known_error": "In our tests on 74 crystals, none a known magnet or with a U, 83 quadrupole couplings lay typically 10% from the measured ones, but small ones can be far off, and in four salts with nearly degenerate d orbitals Fe's Mössbauer splittings were mostly 1.6 to 3 times too large."}, "notes": ["The gradients are for atoms at rest. Vzz is the tensor's principal value of largest size. A coupling is the size of eQVzz/h, for the isotope's tabulated quadrupole moment Q (Stone, IAEA, INDC(NDS)-0833, 2021).", "The gradients are those of the magnetic state, whose order, uneven filling of the orbitals or slight distortion can give a site a gradient or an asymmetry that the structure's symmetry forbids. Where it makes a site's atoms differ, the largest is given. An NQR line leaves out the hyperfine field of that order, which would split it.", "The remaining notes are on the crystal's structure and ground state.", "r²SCAN puts the magnetic metals Cr, Fe and Co too low in energy beside many of their compounds, so one that has been made can seem unstable, most of all where that element is among its competing phases.", "r²SCAN can give a metal moments that are too large, or that the real one lacks, and can choose the wrong order."], "caution": "Some of these results are doubtful; see the notes after them.", "structure": {"cell": {"a": 5.298, "c": 6.99}, "sites": [["Fe", "9d", 0.5, 0, 0.5], ["Zn", "3b", 0, 0, 0.5], ["C", "3a", 0, 0, 0]], "relaxed_in": "r²SCAN", "starting_structure": "a calculated one from the Materials Project"}, "values": {"sites": {"Fe": {"Vzz_1e21_V_per_m2": -10.5, "asymmetry": 0.3}, "Zn": {"Vzz_1e21_V_per_m2": 0.97, "asymmetry": 0.0, "Vzz_axis": "along c", "isotope": "67Zn", "quadrupole_coupling_size_MHz": 2.85, "highest_NQR_line_MHz": 0.856}, "C": {"Vzz_1e21_V_per_m2": -0.17, "asymmetry": 0.0}}}, "ground_state": {"method": "r²SCAN", "program": "dft", "energy_above_hull_meV_per_atom": 97, "magnetic_order": "antiferromagnetic"}, "notes_on_the_results": {"notes": ["At Fe and C, a coarser mesh of k-points may change the gradient by up to a quarter, or by 0.04 × 10²¹ V/m² where it is small.", "The remaining notes are on the crystal's structure and ground state.", "The crystal's relaxation began in space group Pm-3m with 5 atoms in the primitive cell, and didn't keep that symmetry."]}, "run_times": {"this_property": ["r²SCAN single point with electric field gradients, 2 runs (10 atoms, spin-polarised): 53 s (12×12×12 k-mesh) and 82 s (3,584 k-points) on 16 vCPUs."]}}